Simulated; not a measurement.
{"step": "HF* → F* + H*", "covered_by": "F*, 16 in the cell, or 14.9 a nm²", "face": "RuAl(100)", "about": "Part of a network of reactions for the thermal atomic layer deposition of RuAl on itself. The slab was cut from the crystal at rev-vdW-DF2's lattice (a = 2.993 Å), and is 8.8 Å thick, with its lowest 57% of atoms held and Al outermost. In rev-vdW-DF2 it had the lowest surface energy of 8 endings of 5 low-index faces that aren't polar, each in its smallest cell, at chemical potentials midway between those of the film's equilibria with its two neighbouring solids. In rev-vdW-DF2's tests of this slab with Cl, CO and an adatom, a finer k-mesh than the energies' moved an energy of adsorption by up to 0.02 eV (0.9%), a wider cell (where the site was the same) by 0.02 eV (0.9%), and more held layers by 0.02 eV (1.2%), where the percentages are of those energies' mean size.", "method": "Plane-wave PAW DFT in our DFT code. rev-vdW-DF2 made the structures and vibrations, from starts that learned potentials proposed, and r²SCAN+rVV10, optB88-vdW and RPBE are single points on those structures. optB88-vdW is close kin to rev-vdW-DF2, so their agreement shows little. RPBE has no dispersion, so it binds large fragments too weakly, to the slab and to each other. A star marks what is adsorbed. Energies are electronic, with no zero-point energy unless they say so. PET-MAD ran with D3 dispersion. The slab is Al48Ru36, with its lowest 48 atoms held, in a cell of 1.07 nm² by 25 Å, with a dipole correction. Its k-mesh is 2×2 shifted for structures and 3×3 for energies, which are extrapolated from a Gaussian smearing of 0.2 eV. Each energy had a search for lower electronic states. rev-vdW-DF2's also tested for a magnet, and the other methods have spin only where it found one. In a bond or a structure the slab's atoms are marked (s) and the layer's (l), and z is from the slab's highest atom under the layer alone. Atoms count as bonded within 1.22 times the sum of their covalent radii plus 0.1 Å, and hollows of different stacking aren't told apart. Wavenumbers are with the slab held still, so by the reduced mass the stretch of a bond to one of its atoms is too low, by up to about half where that atom is much the lighter. The layer is held still too, so the stretch of a heavy atom's bond to one of its light atoms can be several times too low. The layer's copies are spectators, and whatever the equation names is added to them. Every structure has that same count, which stay whole on the slab but are arranged anew, and its energy is taken against the layer alone, as its own search arranged it, which needn't be the lowest way. What is added can squeeze the spectators into the rest of a small cell, which can cost more than on a wide face at this coverage. Only a metal atom that is added, bare or in a complex, may bond to spectators, and not if one of its ligands is their like. Any other bond to one counts as another species, and so as another step. Whether such a layer would form, or last at a process's temperature, isn't tested here. Each reactant and product is at its lowest found, in a cell of its own with the whole layer.", "the_layer_alone_in_rev-vdW-DF2": {"copies_by_their_bonds": {"F to 2 Al": 15, "F to 1 Al": 1}, "it_rebuilds_the_face": "It moves atoms of the slab by up to about 1.0 Å."}, "search": "The learned potential PET-MAD began 18 scans and 40 guesses with the bonds half made, tried tops in 32 further arrangements of the spectators, and refined the lowest. DFT tried 2 of its lowest paths, and a lower one may exist. Moves between sites, of the spectators too, are taken to be faster than the step.", "known_errors": ["Against 15 barriers of small molecules on Ru, Rh, Ir and NiAl, derived from measurements (three are those of functionals that match molecular beams, one of them RPBE), the mean absolute error was 0.41 eV (46% of the mean size) in rev-vdW-DF2, 0.50 (55%) in r²SCAN+rVV10, 0.35 (39%) in optB88-vdW and 0.16 (18%) in RPBE. On average rev-vdW-DF2 put the 7 from the gas 0.56 eV (77%) too low, the 5 splittings on the surface 0.29 eV (31%) too low and the 3 recombinations 0.28 eV (22%) too high. In rev-vdW-DF2, 29 differences between them of over 0.2 eV (0.87 on average) were 58% off, and 86% had the right sign. So rev-vdW-DF2 missed our pass mark (0.2 eV and 25%, with differences under 50% off and 85% right in sign). RPBE met it. Trends between faces are barely tested. No measured case had a halogen, a precursor or a large ligand, or was on Mo or a silicide.", "That check is of clean faces. Among spectators only two values were checked, water's binding among O on Ru and CO's barrier to burning among O on Rh (with 0.44 of a layer, against the measured 0.5), and the mean absolute error was 0.18 eV (20% of the mean size) in rev-vdW-DF2, 0.33 (37%) in r²SCAN+rVV10, 0.18 (21%) in optB88-vdW and 0.27 (30%) in RPBE. These are too few for a pass.", "A lower arrangement may exist. A fragment that is no step's reactant has seldom had such a start.", "Of 161 random states and tops on covered faces, a search twice as long from another seed found one lower by over 0.1 eV for 29 (18%), by 1.12 eV at most, and only a higher one for 25. It found one for 1 of the 2 that had none.", "In 14 random cases with no spin in the narrower cells, VASP's r²SCAN+rVV10 gave the saddles' heights over their two ends within 0.008 eV of this program's on average (1.0% of their mean size), and 0.04 eV at worst."], "outcome": "The top is a saddle that was converged on DFT's forces, with a negative curvature along its mode. DFT relaxations from its two sides gave the structures before and after it. Those could stop at 0.05 eV/Å, so either may be a shelf and no true minimum.", "top_above_the_reactants_eV": {"covered": {"rev-vdW-DF2": 0.71, "r²SCAN+rVV10": 0.56, "optB88-vdW": 0.73, "RPBE": 1.25, "range": "0.69 eV, 85% of their mean size (0.17 eV without RPBE)"}}, "top_above_the_free_molecule_eV": {"covered": {"rev-vdW-DF2": 0.39, "r²SCAN+rVV10": 0.19, "optB88-vdW": 0.38, "RPBE": 1.07, "range": "0.88 eV, 173% of their mean size (0.20 eV without RPBE)", "signs": "agree"}}, "top_above_the_products_eV": {"covered": {"rev-vdW-DF2": 1.7, "r²SCAN+rVV10": 1.76, "optB88-vdW": 1.81, "RPBE": 1.55, "range": "0.26 eV, 15% of their mean size (0.11 eV without RPBE)"}}, "reaction_energy_eV": {"covered": {"rev-vdW-DF2": -0.99, "r²SCAN+rVV10": -1.2, "optB88-vdW": -1.07, "RPBE": -0.31, "range": "0.89 eV, 100% of their mean size (0.21 eV without RPBE)", "signs": "agree"}, "clean": {"rev-vdW-DF2": -1.91, "r²SCAN+rVV10": -1.8, "optB88-vdW": -2.09, "RPBE": -1.88}}, "rates": {"about": "By transition-state theory, at kT/h over the highest in free energy of the top and the two sides, with no tunnelling, diffusion or count of equivalent paths. Where two fragments meet, a constant is per site, and is to be multiplied by both coverages. The adsorbate's atoms vibrate harmonically on a rigid slab, with imaginary modes and those under 50 cm⁻¹ raised to that, which understates the entropy of what is loosely bound. They leave out the layer's own vibrations and the entropy of its arrangements.", "°C": [200, 300, 400], "forward": {"rev-vdW-DF2_zero_point_change_to_the_top_eV": -0.08, "rev-vdW-DF2_prefactor_over_the_top_at_300_°C_per_s": "2.7e+11", "log10_rate_constant_per_s": {"rev-vdW-DF2": [4.8, 5.9, 6.7], "r²SCAN+rVV10": [6.3, 7.2, 7.8], "optB88-vdW": [4.5, 5.7, 6.5], "RPBE": [-1.0, 1.2, 2.7], "range": [7.3, 6.0, 5.1], "range_without_RPBE": [1.8, 1.5, 1.3]}}, "backward": {"rev-vdW-DF2_zero_point_change_to_the_top_eV": -0.02, "rev-vdW-DF2_prefactor_over_the_top_at_300_°C_per_s": "1.5e+13", "log10_rate_constant_per_s": {"rev-vdW-DF2": [-4.8, -1.6, 0.6], "r²SCAN+rVV10": [-5.5, -2.2, 0.2], "optB88-vdW": [-6.0, -2.6, -0.2], "RPBE": [-3.3, -0.3, 1.7], "range": [2.7, 2.3, 1.9], "range_without_RPBE": [1.2, 1.0, 0.8]}}, "from_the_gas": {"about": "Of an ideal gas that is trapped at every collision, and then either leaves or takes this step, on 15 sites a nm². It assumes a free way to where the path begins, which may be a ready hole in the layer, so the real chance may be orders of magnitude lower.", "collisions_per_site_and_s_at_10_Pa": [18000.0, 16000.0, 15000.0], "log10_chance_per_collision_if_the_way_in_is_free": {"rev-vdW-DF2": [-6.7, -6.0, -5.5], "r²SCAN+rVV10": [-4.6, -4.3, -4.0], "optB88-vdW": [-6.7, -6.0, -5.5], "RPBE": [-14.0, -12.0, -10.6], "range": [9.4, 7.7, 6.6], "range_without_RPBE": [2.1, 1.7, 1.5]}}}, "in_rev-vdW-DF2": {"apart": {"HF*": "it lies clear of the slab", "F*": "F to 2 Al", "H*": "H to 2 Ru"}, "along_the_path": {"before": {"eV_against_the_top_on_the_structures_mesh": -0.47, "parting_F1–H2_Å": 0.99, "bonded": "F to 1 Al"}, "top": {"eV_against_the_top_on_the_structures_mesh": 0.0, "parting_F1–H2_Å": 1.05, "bonded": "F to 1 Al"}, "after": {"eV_against_the_top_on_the_structures_mesh": -1.52, "parting_F1–H2_Å": 2.65, "bonded": "F to 2 Al; H to 2 Al and 2 Ru"}}, "at_the_top": {"bonds_to_the_slab_Å": {"F1–Al(s)": [2.01]}, "own_bonds_Å": {"F1–H2": 1.05}, "bader_charge_e": -0.28, "bader_charges_e": {"F1": -0.76, "H2": 0.48}, "work_function_eV": {"the_layer_alone": 6.12, "with_it": 5.92}, "wavenumbers_cm-1": "286i 170 256 541 782 1986", "to_the_nearest_spectators_Å": ["H2–F(l) 2.06", "F1–F(l) 2.55", "F1–F(l) 2.56"], "structure_Å": "F1 0.00 0.00 0.99; H2 -0.68 -0.21 0.22; Al(s) 1.31 0.06 -0.53; F(l) -1.81 -1.91 0.52; F(l) 2.24 -1.11 0.51; F(l) 2.07 1.40 0.48"}}, "doubts": ["Some of these results are doubtful; see the notes after them."], "notes_on_the_results": {"doubts": ["HF*, with the layer, moves an atom of the slab by about 0.99 Å, so it doesn't simply lie on the face as that was cut.", "In rev-vdW-DF2 3 of 4 starts of HF* on the clean face didn't stay as they were. The lowest of those became F* + H*, 1.79 eV below the given state, which may be short-lived.", "F*, with the layer, moves an atom of the slab by about 0.96 Å, so it doesn't simply lie on the face as that was cut.", "H*, with the layer, moves an atom of the slab by about 0.85 Å, so it doesn't simply lie on the face as that was cut.", "The top, with the layer, moves an atom of the slab by about 0.95 Å, so it doesn't simply lie on the face as that was cut."]}, "run_times": ["a search for a fragment's layers with the learned potential PET-MAD (109 atoms): 2,915 s on 16 vCPUs (AMD EPYC).", "anneals by molecular dynamics, and relaxations with a learned potential, and not DFT (100 atoms): 97 s on one shared H100.", "relaxations with a learned potential, and not DFT (100 atoms): 1 s on one shared H100.", "rev-vdW-DF2 relaxation of a slab in our DFT code, 5 runs (100 atoms): 48 to 102 s each on 16 vCPUs (AMD EPYC).", "rev-vdW-DF2 single point on a slab in our DFT code, with a search for lower electronic states, 3 runs (100 to 102 atoms): 19 to 394 s each on 16 vCPUs (AMD EPYC).", "a search for a fragment's poses with the learned potential PET-MAD (86 atoms): 103 s on 16 vCPUs (Intel Xeon).", "a search for a fragment's poses among spectators with the learned potential PET-MAD (102 atoms): 714 s on 16 vCPUs (AMD EPYC).", "a search for a step's saddles with the learned potential PET-MAD (102 atoms): 1,550 s on 16 vCPUs (AMD EPYC).", "rev-vdW-DF2 search for a saddle and its ends in our DFT code, with the learned potential PET-MAD choosing the steps (102 atoms): 702 s on 16 vCPUs (AMD EPYC).", "r²SCAN+rVV10 single point on a slab in our DFT code, with a search for lower electronic states, 2 runs (100 to 102 atoms): 193 to 194 s each on 16 vCPUs (Intel Xeon).", "optB88-vdW single point on a slab in our DFT code, with a search for lower electronic states, 2 runs (100 to 102 atoms): 37 to 127 s each on 16 vCPUs (AMD EPYC, Intel Xeon).", "RPBE single point on a slab in our DFT code, with a search for lower electronic states, 2 runs (100 to 102 atoms): 29 to 55 s each on 16 vCPUs (AMD EPYC).", "rev-vdW-DF2 force constants of an adsorbate by finite differences in our DFT code (102 atoms): 282 s on 16 vCPUs (Intel Xeon)."]}